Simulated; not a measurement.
{"formula": "Mg3Nb2O8", "space_group": "Cmce", "property": "point defect", "of": {"defect": "interstitial Nb"}, "method": {"name": "DD-RSH-CAM supercell at one k-point, with the atoms held where r²SCAN left them after a search in PBEsol, and corrected for its size", "program": "VASP 6.6.1, with our DFT code for the band gap and the permittivities, and pydefect 0.10.1 for the correction"}, "notes": ["Charges from +5 to −3 were calculated, in a supercell of 78 atoms whose images lie 10.5 Å apart. There, at one mean-value k-point, away from Γ, VASP relaxed 24 defect structures with PBEsol, and then, with r²SCAN, the best at each charge that the defect held. A relaxation stops, often at its first step in the second functional, once it is predicted to gain under 4 meV more in the first or 8 meV in the second, and that gain is counted. One that runs out of steps may have up to 50 meV left. The size correction (after Kumagai and Oba) uses a static permittivity of 8.1 to 9.1 by axis.", "Each charge's spin was chosen at a k-point that splits degenerate levels, and in PBEsol unless another came close there, so a higher one may be the true one. Only its likeliest places were calculated, so a lower one may have been missed. Only the nearest neighbours are listed, so longer bonds may be left out.", "The remaining notes are on the crystal's structure and ground state.", "In a wide-gap oxide of Ti, V, Nb, Ta, Mo or W, the gap in r²SCAN is typically 0 to 15% below the measured edge of absorption, by our tests."], "caution": "Some of these results are doubtful; see the notes after them.", "structure": {"cell": {"a": 6.124, "b": 11.861, "c": 8.574}, "sites": [["Mg", "4a", 0, 0, 0], ["Mg", "8e", 0.25, 0.1305, 0.25], ["Nb", "8f", 0, 0.1246, 0.6176], ["O", "8f", 0, 0.0012, 0.2423], ["O", "8f", 0, 0.2434, 0.2322], ["O", "16g", 0.2418, 0.1162, 0.4917]], "relaxed_in": "r²SCAN", "starting_structure": "a guess, made by putting other elements into another crystal's structure, and relaxing or resizing it with learned potentials"}, "values": {"host_band_gap_eV": 7.95, "stable_charges": null, "transition_levels": [{"charges": "+5/+4", "above_valence_band_eV": 3.52, "below_conduction_band_eV": 4.43}, {"charges": "+4/+1", "above_valence_band_eV": null, "below_conduction_band_eV": null}, {"charges": "+1/0", "above_valence_band_eV": 6.09, "below_conduction_band_eV": 1.86}, {"charges": "0/-2", "above_valence_band_eV": null, "below_conduction_band_eV": null}, {"charges": "-2/-3", "above_valence_band_eV": 7.11, "below_conduction_band_eV": 0.84}]}, "ground_state": {"method": "r²SCAN", "program": "our DFT code", "energy_above_hull_meV_per_atom": 46, "magnetic_order": "none"}, "notes_on_the_results": {"notes": ["VASP then ran DD-RSH-CAM on nine of the defect's structures and on the perfect cell, with the atoms held. Those are the states that were stable in r²SCAN or might become so, with any other spin that lay lowest in PBEsol but that neither of the two could hold, and the hybrid hasn't tested any other charge. The valence-band top is the perfect cell's highest level, moved by r²SCAN's step from its k-point to the true top, and the gap of 7.9 eV is DD-RSH-CAM's by our DFT code. DD-RSH-CAM's share of exact exchange falls from 100% at short range to 29% at long range, which is the inverse of the crystal's electronic permittivity, and is half way between at 0.3 Å. Where a band edge is made of d levels whose shell isn't full, DD-RSH-CAM's gap can be far too wide: by 1 to 3 eV in the monoxides from MnO to NiO (Liu et al., 2020, J. Phys.: Condens. Matter 32, 015502). In our tests it is 0.7 eV too wide in TiO₂, whose shell is empty, and in LiCoO₂, whose cobalt has no moment, it is 6.5 eV where HSE06 gives 4.2.", "The study in r²SCAN has these doubts. The closed shell at a charge of +3 came out unstable beside a stable open one, from whose structure it wasn't started. So a lower form or spin of it may have been missed, and its energy and levels aren't settled. The hybrid ran only on its structures, so a level beside a charge of +3 isn't settled here either.", "At a charge of −1 it was run only without spin, between two states that have spin. So a lower state there may have been missed, and the level that skips it isn't settled.", "As the Fermi level rises through the gap, the defect's charge seems to go from +5 to +4, then +1, then 0, then −2, then −3. (+5/+4) lies 3.52 eV above the valence-band top and 4.43 eV below the conduction-band bottom. (+4/+1) isn't settled, and came out 4.96 eV above the valence-band top and 2.99 eV below the conduction-band bottom. It takes more than one electron at once (negative U), and there the charge +3 lies 0.84 eV higher and +2 lies 0.01 eV higher. (+1/0) lies 6.09 eV above the valence-band top and 1.86 eV below the conduction-band bottom. (0/−2) isn't settled, and came out 6.44 eV above the valence-band top and 1.51 eV below the conduction-band bottom. It takes more than one electron at once, but there the charge −1 lies 0.05 eV higher, so near that a negative U isn't shown. (−2/−3) lies 7.11 eV above the valence-band top and 0.84 eV below the conduction-band bottom.", "Counting from the valence-band top, the study from r²SCAN's energies, in HSE06's gap of 6.1 eV, has (+5/+4) at 2.24 eV; (+4/+2) at 3.83 eV; (+2/+1) at 3.89 eV; (+1/0) at 4.71 eV; (0/−1) at 5.11 eV; (−1/−2) at 5.43 eV; (−2/−3) at 5.73 eV. That puts (+5/+4) 3.87 eV, (+4/+2) 2.28 eV, (+2/+1) 2.22 eV, (+1/0) 1.40 eV, (0/−1) 1.01 eV, (−1/−2) 0.68 eV and (−2/−3) 0.38 eV below HSE06's conduction-band bottom. Not all of that study's levels are settled.", "At a charge of +4, with one unpaired electron and 75% of the atoms' spin on two Nb, it has 6 O at 1.92 to 2.24 Å, and 2 Nb atoms have moved 1.5 Å away from it. At a charge of +1, it has 6 O at 1.87 to 2.27 Å, and one Nb atom has moved 1.2 Å away from it. At a charge of +5, it has 6 O at 1.88 to 2.24 Å, and 2 Nb atoms have moved 1.6 Å away from it. At a charge of 0, with one unpaired electron and 67% of the atoms' spin on two Nb, it has 6 O at 1.93 to 2.22 Å, and one Nb atom has moved 1.1 Å away from it. At a charge of −2, with one unpaired electron and 49% of the atoms' spin on one Nb, it has 6 O at 2.14 to 2.30 Å, and one Nb atom has moved 0.7 Å off its site.", "At a charge of 0, DD-RSH-CAM leaves a force of 1.5 eV/Å, net of any in the perfect cell, on an atom, so that state might gain up to some tenths of an eV by relaxing.", "Where Nb has a partly filled d or f shell, its levels are less sure, since its structures and spins come from semilocal functionals, and a hybrid too can misplace such a shell. At a charge of +5 the correction for the cell's size is 5.1 eV. It takes the charge as a point, and hasn't been tested here at so high a charge, so what rests on that state is less sure than usual.", "In the study in r²SCAN, the last electron at a charge of −3 is bound hardly more deeply, if at all, than one that traps itself in the perfect crystal, which gains 0.91 eV with its self-interaction avoided. So it may belong or pass to the host, and that charge may not be stable."], "on_the_method": {"known_error": "This sort of defect wasn't checked systematically, but donors' levels deeper than 0.1 eV were 0.4 eV from measured ones on average, and anion vacancies' 0.2 eV."}}, "run_times": {"this_property": ["Our DFT code, r²SCAN DFPT permittivity and Born charges with their ground state (26 atoms, 45 k-points, further k-points of its own for the field's response): 17 s on 16 vCPUs (AMD EPYC).", "Our DFT code, RPA@r²SCAN dielectric matrix at one q-point with its ground state (26 atoms, 3 k-points, 1,299 empty bands, 150 eV screening cutoff): 47 s on 16 vCPUs (Intel Xeon).", "Our DFT code, DD-RSH-CAM single point (26 atoms, 3×3×3 k-mesh): 43 s on 16 vCPUs (Intel Xeon).", "Our DFT code, DD-RSH-CAM's screened stand-in single point with band energies (26 atoms, 3×3×3 k-mesh, bands at 4 k-points): 2.8 min on 16 vCPUs (Intel Xeon).", "Our DFT code, r²SCAN single point (26 atoms, 45 k-points): 11 s on 4 vCPUs (Intel Xeon).", "Our DFT code, HSE06 single point with band energies (26 atoms, 3×3×3 k-mesh, bands at 4 k-points): 2.0 min on 16 vCPUs (Intel Xeon).", "Our DFT code, r²SCAN single point with band energies (26 atoms, 90 k-points, bands at 4 k-points): 23 s on 4 vCPUs (Intel Xeon).", "Our DFT code, r²SCAN DFPT Γ-point phonons, permittivity and Born charges with their ground state (26 atoms, 45 k-points, further k-points of its own for the field's response): 55 s on 16 vCPUs (AMD EPYC).", "pydefect, finite-size charge corrections, 37 runs: 2 to 3 s each on 4 vCPUs, summing to 84 s.", "Its runs, timed or not, include those on the perfect crystal, and the semilocal search for the defect's structures."]}}